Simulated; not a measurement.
{"step": "NiCl2* → NiCl* + Cl*", "face": "NiSi(111)", "about": "Part of a network of reactions for the thermal atomic layer deposition of NiSi on itself. The slab was cut from the crystal at rev-vdW-DF2's lattice (a = 5.156, b = 3.364, c = 5.600 Å), and is 8.2 Å thick, with its lowest 57% of atoms held and Ni and Si outermost. In rev-vdW-DF2 it had the lowest surface energy, by only 1 to 3%, of 39 endings of 9 low-index faces that aren't polar, each in its smallest cell, at chemical potentials midway between those of the film's equilibria with its two neighbouring solids. In rev-vdW-DF2's tests of this slab with Cl, CO and an adatom, a finer k-mesh than the energies' moved an energy of adsorption by up to 0.01 eV (0.8%), a wider cell (where the site was the same) by 0.009 eV (0.7%), and more held layers by 0.03 eV (2.3%), where the percentages are of those energies' mean size.", "method": "Plane-wave PAW DFT in our DFT code. rev-vdW-DF2 made the structures and vibrations, from starts that learned potentials proposed, and r²SCAN+rVV10, optB88-vdW and RPBE are single points on those structures. optB88-vdW is close kin to rev-vdW-DF2, so their agreement shows little, and RPBE has no dispersion, so it binds large fragments too weakly. A star marks what is adsorbed. Each fragment is alone in its cell on a clean face, where a film that grows is crowded and rough. Energies are electronic, with no zero-point energy unless they say so. The slab is Ni42Si48, with its lowest 51 atoms held, in a cell of 1.16 nm² by 22.5 Å, with a dipole correction. Its k-mesh is 2×2 shifted for structures and 3×3 shifted for energies, which are extrapolated from a Gaussian smearing of 0.2 eV. Each energy had a search for lower electronic states. rev-vdW-DF2's also tested for a magnet, and the other methods have spin only where it found one. Wavenumbers are with the slab held still, so by the reduced mass the stretch of a bond to one of its atoms is too low, by up to about half where that atom is much the lighter. Reactants and products are each at their lowest found, and apart, from runs that aren't among those timed here. For a metal complex that any cycle doses, a whole silane, H2, O2, O3 and N2O, that is only among the forms in which it lands from the gas. Free molecules and solids were relaxed in rev-vdW-DF2 too, in cells and meshes of their own, and each method has one cutoff for them and the slab. Atoms count as bonded within 1.22 times the sum of their covalent radii plus 0.1 Å, and hollows of different stacking aren't told apart.", "search": "The learned potential PET-MAD began 18 scans and 40 guesses with the bonds half made, and refined the lowest, which it also tried at 24 other places. Another learned potential climbed from 32 copies of the lowest tops. DFT tried 2 of the lowest paths, and a lower one may exist. Moves between sites and conformers are taken to be faster than the step. One calculator jumped between all these structures, which is the likely cause of any warning on its trajectory's energy.", "known_errors": ["Against 15 barriers of small molecules on Ru, Rh, Ir and NiAl, derived from measurements (three are those of functionals that match molecular beams, one of them RPBE), the mean absolute error was 0.41 eV (46% of the mean size) in rev-vdW-DF2, 0.50 (55%) in r²SCAN+rVV10, 0.35 (39%) in optB88-vdW and 0.16 (18%) in RPBE. On average rev-vdW-DF2 put the 7 from the gas 0.56 eV (77%) too low, the 5 splittings on the surface 0.29 eV (31%) too low and the 3 recombinations 0.28 eV (22%) too high. In rev-vdW-DF2, 29 differences between them of over 0.2 eV (0.87 on average) were 58% off, and 86% had the right sign. So rev-vdW-DF2 missed our pass mark (0.2 eV and 25%, with differences under 50% off and 85% right in sign). RPBE met it. Trends between faces are barely tested. No measured case had a halogen, a precursor or a large ligand, or was on Mo or a silicide.", "In all 26 whole reactions that were checked against tabulated enthalpies (of metal halides, carbonyls and RuO₄), all four methods put the way from the gaseous precursor to the film too far uphill, by a mean 1.6 to 1.9 eV a molecule (47% to 57% of the mean size). Their spread doesn't show this error, and how it's shared among the steps is unknown.", "A random 162 steps were searched again on PET-MAD alone, about three times as hard and from another seed. In rev-vdW-DF2 its top was over 0.1 eV lower (about 14% of a typical barrier) in 24, and that much higher in 11. Only 10 of the lower ones were converged saddles that lead to the products, and those were at most 0.5 eV lower.", "As a test of the program alone, VASP made r²SCAN+rVV10 single points on the same structures for 1099 steps of smaller fragments without spin. Its barriers differed from our DFT code's by a mean 0.004 eV (0.6% of their mean size), and by at most 0.03."], "outcome": "The top is a saddle that was converged on DFT's forces, with a negative curvature along its mode. DFT relaxations from its two sides gave the structures before and after it. Those could stop at 0.05 eV/Å, so either may be a shelf and no true minimum.", "top_above_the_reactants_eV": {"rev-vdW-DF2": 0.2, "r²SCAN+rVV10": 0.25, "optB88-vdW": 0.21, "RPBE": 0.18, "range": "0.07 eV, 33% of their mean size (0.05 eV without RPBE)"}, "top_above_the_free_molecule_eV": {"rev-vdW-DF2": -3.94, "r²SCAN+rVV10": -3.8, "optB88-vdW": -3.82, "RPBE": -2.77, "range": "1.17 eV, 33% of their mean size (0.14 eV without RPBE)", "signs": "agree"}, "reaction_energy_eV": {"rev-vdW-DF2": -0.75, "r²SCAN+rVV10": -0.78, "optB88-vdW": -0.76, "RPBE": -0.87, "range": "0.12 eV, 15% of their mean size (0.03 eV without RPBE)", "signs": "agree"}, "rates": {"about": "By transition-state theory, at kT/h over the highest in free energy of the top and the two sides, with no tunnelling, diffusion or count of equivalent paths. Where two fragments meet, a constant is per site, and is to be multiplied by both coverages. The adsorbate's atoms vibrate harmonically on a rigid slab, with imaginary modes and those under 50 cm⁻¹ raised to that, which understates the entropy of what is loosely bound.", "°C": [200, 300, 400], "forward": {"rev-vdW-DF2_zero_point_change_to_the_top_eV": -0.01, "rev-vdW-DF2_prefactor_over_the_top_at_300_°C_per_s": "2.9e+12", "log10_rate_constant_per_s": {"rev-vdW-DF2": [10.4, 10.8, 11.1], "r²SCAN+rVV10": [9.9, 10.4, 10.7], "optB88-vdW": [10.3, 10.7, 11.0], "RPBE": [10.7, 11.0, 11.2], "range": [0.8, 0.6, 0.5], "range_without_RPBE": [0.5, 0.4, 0.4]}}, "backward": {"rev-vdW-DF2_zero_point_change_to_the_top_eV": -0.01, "rev-vdW-DF2_prefactor_over_the_top_at_300_°C_per_s": "3.0e+12", "log10_rate_constant_per_s": {"rev-vdW-DF2": [2.5, 4.3, 5.5], "r²SCAN+rVV10": [1.6, 3.5, 4.8], "optB88-vdW": [2.2, 4.0, 5.3], "RPBE": [1.4, 3.3, 4.7], "range": [1.1, 1.0, 0.8], "range_without_RPBE": [0.9, 0.8, 0.7]}}, "from_the_gas": {"about": "Of an ideal gas that is trapped at every collision, and then either leaves or takes this step, on 15 sites a nm².", "collisions_per_site_and_s_at_10_Pa": [7100.0, 6400.0, 5900.0], "log10_chance_per_collision": {"rev-vdW-DF2": [0.0, 0.0, 0.0], "r²SCAN+rVV10": [0.0, 0.0, 0.0], "optB88-vdW": [0.0, 0.0, 0.0], "RPBE": [0.0, 0.0, 0.0], "range": [0.0, 0.0, 0.0], "range_without_RPBE": [0.0, 0.0, 0.0]}}}, "in_rev-vdW-DF2": {"apart": {"NiCl2*": "Ni to 2 Ni and 3 Si; Cl to 1 Ni; Cl to 1 Si", "NiCl*": "Ni to 2 Ni and 3 Si; Cl to 1 Si", "Cl*": "Cl to 1 Si"}, "along_the_path": {"before": {"eV_against_the_top_on_the_structures_mesh": -0.2, "parting_Ni1–Cl2_Å": 2.23, "bonded": "Ni to 2 Ni and 3 Si; Cl to 1 Ni; Cl to 1 Si"}, "top": {"eV_against_the_top_on_the_structures_mesh": 0.0, "parting_Ni1–Cl2_Å": 2.62, "bonded": "Ni to 2 Ni and 3 Si; Cl to 1 Ni and 1 Si; Cl to 1 Si"}, "after": {"eV_against_the_top_on_the_structures_mesh": -0.95, "parting_Ni1–Cl2_Å": 4.69, "bonded": "Ni to 2 Ni and 3 Si; Cl to 1 Si (×2)"}}, "at_the_top": {"bonds_to_the_slab_Å": {"Ni1–Si(s)": [2.27, 2.29, 2.5], "Ni1–Ni(s)": [2.58, 2.59], "Cl2–Ni(s)": [2.37], "Cl2–Si(s)": [2.64], "Cl3–Si(s)": [2.21]}, "own_bonds_Å": {"Ni1–Cl2": 2.62, "Ni1–Cl3": 2.3}, "bader_charge_e": -1.14, "bader_charges_e": {"Ni1": 0.02, "Cl2": -0.51, "Cl3": -0.65}, "work_function_eV": {"clean": 4.92, "with_it": 5.05}, "d_band_centre_of_the_bonded_atoms_when_clean_eV": -2.1, "largest_move_of_a_slab_atom_Å": 0.19, "wavenumbers_cm-1": "116i 82 89 112 138 169 200 205 290", "structure_Å": "Ni1 0.00 0.00 0.64; Cl2 -2.08 0.87 1.96; Cl3 1.59 -0.74 2.13; Ni(s) 1.40 0.76 -1.40; Si(s) -0.55 1.75 -0.69; Si(s) -0.97 -1.88 -0.25; Ni(s) -2.42 0.03 -0.23; Si(s) 2.26 -0.88 0.03; Si(s) -2.91 2.29 -0.11"}}, "doubts": ["Some of these results are doubtful; see the notes after them."], "notes_on_the_results": {"doubts": ["On PET-MAD the molecule broke as it landed in 30 of 112 tries, so it probably also has a faster way to split than this one."]}, "run_times": ["a search for a fragment's poses with the learned potential PET-MAD (93 atoms): 832 s on 16 vCPUs (AMD EPYC).", "a search for a step's saddles with the learned potential PET-MAD (93 atoms): 1,436 s on 16 vCPUs (AMD EPYC).", "rev-vdW-DF2 search for a saddle and its ends in our DFT code, with the learned potential PET-MAD choosing the steps (93 atoms): 617 s on 16 vCPUs (AMD EPYC).", "rev-vdW-DF2 relaxation of a slab in our DFT code (90 atoms): 40 s on 16 vCPUs (AMD EPYC).", "rev-vdW-DF2 single point on a slab in our DFT code, with a search for lower electronic states, 3 runs (90 to 93 atoms): 17 to 401 s each on 16 vCPUs (AMD EPYC).", "r²SCAN+rVV10 single point on a slab in our DFT code, with a search for lower electronic states, 2 runs (90 to 93 atoms): 106 to 160 s each on 16 vCPUs (AMD EPYC).", "optB88-vdW single point on a slab in our DFT code, with a search for lower electronic states, 2 runs (90 to 93 atoms): 37 to 57 s each on 16 vCPUs (AMD EPYC).", "RPBE single point on a slab in our DFT code, with a search for lower electronic states, 2 runs (90 to 93 atoms): 27 to 47 s each on 16 vCPUs (AMD EPYC).", "searches for saddles and their ends with a learned potential, and not DFT (93 atoms): 30 s on one shared H100.", "rev-vdW-DF2 force constants of an adsorbate by finite differences in our DFT code (93 atoms): 306 s on 16 vCPUs (AMD EPYC)."]}